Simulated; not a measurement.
{"formula": "Sc5Ni2", "space_group": "C2/c", "property": "plasma frequency and Fermi velocity", "method": {"name": "r²SCAN", "program": "The DFT code and BoltzTraP2 26.3.1", "known_error": "In our tests on 28 metals, its plasma frequencies missed the measured ones by 13% in the median and were mostly too high, most of all in the magnets Fe and FeSn, at 1.7 and 2.6 times the measured."}, "notes": ["BoltzTraP2 interpolated the bands from 1652 irreducible k-points. The sums over the Fermi surface are at 300 K, without spin–orbit coupling. The plasma frequency is Drude's, unscreened. All electrons are taken to have one mean free path λ, which isn't calculated. Correlations that make electrons heavier are left out."], "structure": {"cell": {"a": 15.143, "b": 5.945, "c": 6.283, "beta": 95.96}, "sites": [["Sc", "4e", 0, 0.0632, 0.25], ["Sc", "8f", 0.0948, 0.3815, 0.9221], ["Sc", "8f", 0.2193, 0.0612, 0.3103], ["Ni", "8f", 0.1105, 0.2128, 0.5613]], "relaxed_in": "r²SCAN", "starting_structure": "a calculated one from the Alexandria database"}, "values": {"plasma_frequency_eV": 1.76, "rms_fermi_velocity_1e5_m_per_s": 1.39, "resistivity_times_mean_free_path_1e-16_ohm_m2": 24.1, "lowest_plasma_frequency_eV": 1.48, "highest_plasma_frequency_eV": 1.96, "resistivity_times_mean_free_path_along_best_axis_1e-16_ohm_m2": 20.5, "resistivity_times_mean_free_path_along_worst_axis_1e-16_ohm_m2": 30.9}, "ground_state": {"method": "r²SCAN", "program": "dft", "energy_above_hull_meV_per_atom": 10, "magnetic_order": "none"}, "notes_on_the_results": {"notes": ["The plasma frequency is 1.96 eV along c, 1.81 along b and 1.48 normal to the bc plane, with a root mean square of 1.76. On their own k-mesh, these sums have 1.23 states per eV and atom at the Fermi level.", "The resistivity times λ is 20.5 × 10⁻¹⁶ Ω m² at 3° from c, 23.2 along b and 30.9 at 3° from the normal to the bc plane, with a harmonic mean of 24.1."]}, "run_times": {"this_property": ["r²SCAN single point with band energies, 8 runs (14 atoms, 192 k-points): from 14 s (bands at 80 k-points) to 46 s (bands at 826 k-points) on 16 vCPUs (AMD EPYC), summing to 4.8 min.", "BoltzTraP2, band interpolation and Boltzmann transport, 4 runs (14 atoms, 9 bands): from 4 s (80 irreducible k-points) to 16 s (1,652 irreducible k-points) on 4 vCPUs (AMD EPYC), summing to 29 s.", "Together these used 80 vCPU-minutes."]}}